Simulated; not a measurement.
{"formula": "LaNbB4", "space_group": "P6/mmm", "property": "plasma frequency and Fermi velocity", "method": {"name": "r²SCAN", "program": "The DFT code and BoltzTraP2 26.3.1", "known_error": "In our tests on 28 metals, its plasma frequencies missed the measured ones by 13% in the median and were mostly too high, most of all in the magnets Fe and FeSn, at 1.7 and 2.6 times the measured."}, "notes": ["BoltzTraP2 interpolated the bands from 595 irreducible k-points. The sums over the Fermi surface are at 300 K, without spin–orbit coupling. The plasma frequency is Drude's, unscreened. All electrons are taken to have one mean free path λ, which isn't calculated. Correlations that make electrons heavier are left out."], "structure": {"cell": {"a": 3.149, "c": 7.843}, "sites": [["La", "1a", 0, 0, 0], ["Nb", "1b", 0, 0, 0.5], ["B", "4h", "1/3", "2/3", 0.2889]], "relaxed_in": "r²SCAN", "starting_structure": "a calculated one from the Open Quantum Materials Database"}, "values": {"plasma_frequency_eV": 4.29, "rms_fermi_velocity_1e5_m_per_s": 7.07, "resistivity_times_mean_free_path_1e-16_ohm_m2": 20.0, "lowest_plasma_frequency_eV": 3.3, "highest_plasma_frequency_eV": 4.71, "resistivity_times_mean_free_path_along_best_axis_1e-16_ohm_m2": 17.0, "resistivity_times_mean_free_path_along_worst_axis_1e-16_ohm_m2": 30.5}, "ground_state": {"method": "r²SCAN", "program": "dft", "energy_above_hull_meV_per_atom": 40, "magnetic_order": "none"}, "notes_on_the_results": {"notes": ["The plasma frequency is 4.71 eV in the ab plane and 3.30 along c, with a root mean square of 4.29. On their own k-mesh, these sums have 0.16 states per eV and atom at the Fermi level.", "The resistivity times λ is 17.0 × 10⁻¹⁶ Ω m² in the ab plane and 30.5 along c, with a harmonic mean of 20.0."]}, "run_times": {"this_property": ["r²SCAN single point with band energies, 4 runs (6 atoms, 735 k-points): from 7 s (bands at 108 k-points) to 12 s (bands at 320 k-points) on 4 vCPUs (Intel Xeon), summing to 40 s.", "r²SCAN single point with band energies (6 atoms, 735 k-points, bands at 595 k-points): 6 s on 16 vCPUs (AMD EPYC).", "BoltzTraP2, band interpolation and Boltzmann transport, 3 runs (6 atoms, 4 bands): from 10 s (240 irreducible k-points) to 11 s (595 irreducible k-points) on 4 vCPUs (AMD EPYC), summing to 32 s.", "Together these used 6.4 vCPU-minutes."]}}